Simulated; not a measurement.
{"fragment": "Zr(cyclo[CCHCHCHCH])(CH3)2Cp", "formula": "ZrC12H15", "abbreviations": {"Cp": "cyclopentadienyl, C5H5"}, "face": "D0₂₃-ZrAl₃(110)", "about": "Part of a network of reactions for the thermal atomic layer deposition of ZrAl3 on itself. The slab was cut from the crystal at rev-vdW-DF2's lattice (a = 4.007, c = 17.296 Å), and is 8.6 Å thick, with its lowest 57% of atoms held and Al outermost. In rev-vdW-DF2 it had the lowest surface energy of 26 endings of 5 low-index faces that aren't polar, each in its smallest cell, at chemical potentials midway between those of the film's equilibria with its two neighbouring solids. In rev-vdW-DF2's tests of this slab with Cl, CO and an adatom, a finer k-mesh than the energies' moved an energy of adsorption by up to 0.03 eV (1.9%), a wider cell (where the site was the same) by 0.01 eV (0.7%), and more held layers by 0.05 eV (3.6%), where the percentages are of those energies' mean size. The film is taken to be this form of the crystal, though it may grow in another, or be amorphous.", "method": "Plane-wave PAW DFT. rev-vdW-DF2 made the structures and vibrations, from starts that learned potentials proposed, and r²SCAN+rVV10, optB88-vdW and RPBE are single points on those structures. optB88-vdW is close kin to rev-vdW-DF2, so their agreement shows little, and RPBE has no dispersion, so it binds large fragments too weakly. A star marks what is adsorbed. Each fragment is alone in its cell on a clean face, where a film that grows is crowded and rough. Energies are electronic, with no zero-point energy unless they say so. The slab is Al110Zr30, with its lowest 80 atoms held, in a cell of 2.45 nm² by 27.5 Å, with a dipole correction. Its k-mesh is 2×2 shifted for structures and 2×2 shifted for energies, which are extrapolated from a Gaussian smearing of 0.2 eV. Each energy had a search for lower electronic states. rev-vdW-DF2's also tested for a magnet, and the other methods have spin only where it found one. Free molecules and solids were relaxed in rev-vdW-DF2 too, in cells and meshes of their own, and each method has one cutoff for them and the slab. Atoms count as bonded within 1.22 times the sum of their covalent radii plus 0.1 Å, and hollows of different stacking aren't told apart. Wavenumbers are with the slab held still, so by the reduced mass the stretch of a bond to one of its atoms is too low, by up to about half where that atom is much the lighter.", "search": "The learned potential PET-MAD relaxed 112 starts, which were made by docking it at random sites. It then tried 96 changes to the lowest. Another learned potential relaxed 144 more starts. DFT relaxed 4 of the proposed structures.", "known_errors": ["Against 9 binding energies of H, O and small molecules on Ru, Rh and Ir, derived from measurements, the mean absolute error was 0.33 eV (29% of the mean size) in rev-vdW-DF2, 0.49 (43%) in r²SCAN+rVV10, 0.33 (29%) in optB88-vdW and 0.29 (25%) in RPBE. In rev-vdW-DF2, all of them were too strong. RPBE's error is mostly that of NH₃ and two alkanes, which it binds too weakly or not at all. In rev-vdW-DF2, 7 differences between them of over 0.2 eV (0.61 on average) were 25% off, and 100% had the right sign. So rev-vdW-DF2 missed our pass mark (0.2 eV and 25%, with differences under 50% off and 85% right in sign). Trends between faces are barely tested. No measured case had a halogen, a precursor or a large ligand, or was on Mo or a compound.", "In all 26 whole reactions that were checked against tabulated enthalpies (of metal halides, carbonyls and RuO₄), all four methods put the way from the gaseous precursor to the film too far uphill, by a mean 1.6 to 1.9 eV a molecule (47% to 57% of the mean size). Their spread doesn't show this error, and how it's shared among the steps is unknown.", "A random 75 early fragments were searched again, about three times as hard and from another seed. In rev-vdW-DF2 that found a state over 0.1 eV lower (3% of a mean formation energy) in 6 of them, by at most 0.8 eV. The larger ones among them had had about 50 to 65 starts on PET-MAD, where later ones have 112."], "first_starts_that_became_something_else_on_PET-MAD": {"Zr(cyclo[CCHCHCHCH])(CH3)(Cp)* + CH3*": 9, "Zr([CH]1[CH][CH][C]([CH]2[CH][CH][CH][CH]2)[CH]1)(CH3)2*": 4, "Zr(cyclo[CCHCHCHCH])(Cp)* + 2 CH3*": 1}, "formation_energy_eV": {"reaction": "Zr(solid) + 12 CH4(g) → Zr(cyclo[CCHCHCHCH])(CH3)2(Cp)* + 16.5 H2(g)", "rev-vdW-DF2": 10.04, "r²SCAN+rVV10": 11.26, "optB88-vdW": 9.75, "RPBE": 12.92, "range": "3.17 eV, 29% of their mean size (1.51 eV without RPBE)", "signs": "agree"}, "in_rev-vdW-DF2": {"bonded": "C to 2 Al", "bonds_to_the_slab_Å": {"C20–Al(s)": [2.06, 2.26]}, "own_bonds_Å": {"Zr1–C2": 2.27, "Zr1–C6": 2.28, "Zr1–C10": 2.55, "Zr1–C12": 2.54, "C10–C12": 1.42, "Zr1–C14": 2.5, "C12–C14": 1.42, "Zr1–C16": 2.5, "C14–C16": 1.42, "Zr1–C18": 2.54, "C10–C18": 1.42, "C16–C18": 1.42, "Zr1–C20": 2.55, "Zr1–C21": 2.56, "C20–C21": 1.46, "Zr1–C23": 2.58, "C21–C23": 1.41, "Zr1–C25": 2.57, "C23–C25": 1.43, "Zr1–C27": 2.54, "C20–C27": 1.45, "C25–C27": 1.41}, "bader_charge_e": -0.95, "bader_charges_e": {"Zr1": 2.01, "C2": -0.47, "C6": -0.44, "C10": -0.13, "C12": -0.14, "C14": -0.18, "C16": -0.16, "C18": -0.12, "C20": -1.03, "C21": -0.17, "C23": -0.12, "C25": -0.14, "C27": -0.17}, "work_function_eV": {"clean": 4.21, "with_it": 3.98}, "largest_move_of_a_slab_atom_Å": 0.12, "wavenumbers_cm-1": "17 32 36 48 60 69 98 114 126 141 160 180 184 212 232 245 262 289 289 319 328 414 455 479 483 576 591 597 604 613 622 788 792 798 802 807 832 834 834 843 878 886 889 896 999 1006 1012 1036 1047 1054 1055 1108 1113 1122 1125 1141 1249 1266 1341 1360 1362 1375 1384 1391 1394 1396 1416 1428 1430 2891 2910 2962 2982 2985 2996 3094 3104 3110 3117 3123 3128 3136 3146 3156", "poses_and_their_eV_above_it_on_the_structures_mesh": [["C to 2 Al", 0.0], ["C to 1 Al (×2)", 0.02], ["Zr to 1 Al; C to 1 Al; C to 2 Al", 0.03], ["Zr to 4 Al and 1 Zr; C to 1 Al (×6)", 0.08]], "structure_Å": "Zr1 0.00 0.00 3.88; C2 1.91 1.08 3.28; H3 1.75 2.15 3.50; H4 2.76 0.73 3.88; H5 2.20 1.02 2.22; C6 -0.23 0.95 5.94; H7 -0.18 2.04 5.83; H8 0.59 0.63 6.60; H9 -1.18 0.71 6.45; C10 1.48 -1.74 5.02; H11 2.29 -1.39 5.65; C12 1.56 -1.99 3.63; H13 2.45 -1.88 3.01; C14 0.27 -2.39 3.18; H15 0.01 -2.64 2.15; C16 -0.60 -2.39 4.30; H17 -1.65 -2.66 4.29; C18 0.15 -2.00 5.44; H19 -0.23 -1.89 6.45; C20 -1.06 0.59 1.63; C21 -0.94 1.84 2.37; H22 -0.28 2.66 2.09; C23 -1.80 1.81 3.49; H24 -1.93 2.61 4.21; C25 -2.48 0.55 3.49; H26 -3.21 0.23 4.23; C27 -2.04 -0.18 2.37; H28 -2.38 -1.18 2.09; Al(s) 0.13 -0.09 0.09; Al(s) -2.37 1.44 0.00"}, "run_times": ["a search for a fragment's poses with the learned potential PET-MAD (168 atoms): 1,947 s on 16 vCPUs (Intel Xeon).", "relaxations with a learned potential, and not DFT (168 atoms): 47 s on one shared H100.", "rev-vdW-DF2 relaxation of a slab, 5 runs (140 to 168 atoms): 65 to 1,587 s each on 16 vCPUs (AMD EPYC, Intel Xeon).", "rev-vdW-DF2 single point on a slab, with a search for lower electronic states, 4 runs (140 to 168 atoms): 54 to 648 s each on 16 vCPUs (AMD EPYC, Intel Xeon).", "r²SCAN+rVV10 single point on a slab, with a search for lower electronic states, 2 runs (140 to 168 atoms): 238 to 318 s each on 16 vCPUs (Intel Xeon).", "optB88-vdW single point on a slab, with a search for lower electronic states, 2 runs (140 to 168 atoms): 64 to 87 s each on 16 vCPUs (AMD EPYC, Intel Xeon).", "RPBE single point on a slab, with a search for lower electronic states, 2 runs (140 to 168 atoms): 33 to 123 s each on 16 vCPUs (AMD EPYC, Intel Xeon).", "rev-vdW-DF2 force constants of an adsorbate by finite differences in the DFT code, 5 runs (168 atoms): 956 to 2,793 s each on 16 vCPUs (AMD EPYC, Intel Xeon)."]}